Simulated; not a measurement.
{"formula": "Ca2HgUS6", "space_group": "R3", "property": "Bader charges", "method": {"name": "r²SCAN+rVV10, with Bader's analysis of the density", "program": "our DFT code", "known_error": "In our tests on over 100 crystals, our DFT code's and VASP's mean charges of an element differed by 0.01 e in the median, and by about 0.3 e at most, in perchlorates, where our DFT code's match a calculation with all the electrons."}, "notes": ["Sites are numbered by element in the order of the structure's list, and are given only where an element's atoms differ by 0.05 e or more.", "A Bader charge is not an oxidation state: in a salt it's usually smaller, and in an alloy it also counts how the atoms share the space.", "Our own script averages the atoms' charges, and gives any maximum of the density on a bond between two like atoms of a non-metal or metalloid to those atoms.", "The values leave out spin–orbit coupling.", "The remaining notes are on the crystal's structure and ground state.", "The gap in r²SCAN+rVV10 is typically 20 to 30% too narrow, by our tests.", "With spin–orbit coupling a gap in r²SCAN+rVV10 is usually too narrow, so it needn't be nearer the real one than the gap without."], "values": {"mean_charges_e": {"Ca": 1.53, "Hg": 0.62, "U": 2.2, "S": -0.98}, "charges_of_unlike_sites_e": {"S1": -1.04, "S2": -0.92}, "mean_basin_volumes_Å3": {"Ca": 13.5, "Hg": 25.7, "U": 17.4, "S": 30.9}}, "structure": {"cell": {"a": 6.877, "c": 18.718}, "sites": [["Ca", "3a", 0, 0, 0], ["Ca", "3a", 0, 0, 0.4796], ["Hg", "3a", 0, 0, 0.2256], ["U", "3a", 0, 0, 0.7988], ["S", "9b", 0.0428, 0.3495, 0.3936], ["S", "9b", 0.0433, 0.6736, 0.5567]], "relaxed_in": "r²SCAN+rVV10", "starting_structure": "a calculated one from the Alexandria database"}, "ground_state": {"method": "r²SCAN+rVV10", "program": "our DFT code", "energy_above_hull_meV_per_atom": 136, "magnetic_order": "none"}, "run_times": {"this_property": ["Our DFT code, r²SCAN+rVV10 single point with Bader charges (10 atoms, 196 k-points): 32 s on 4 vCPUs (AMD EPYC)."]}}